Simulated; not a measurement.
{"formula": "W7Mo", "space_group": "Im-3m", "property": "shifts of the vibrations at Γ with pressure", "method": {"name": "harmonic modes at Γ, from force constants by perturbation theory in r²SCAN, in cells with 2% less and more volume, with the shape and atoms relaxed", "program": "The DFT code, with our own scripts for the modes and their slopes", "known_error": "In our only test on a metal, Sb, the slope was nearly twice the measured one, while in 14 insulators without moments, half of 62 measured slopes, all under 10 cm⁻¹ per GPa, were met within 0.4."}, "notes": ["A Grüneisen parameter is −d ln ν/d ln V, and a slope is that times the frequency over the bulk modulus, both at zero pressure and 0 K.", "In our tests, two codes' Grüneisen parameters differed by up to 0.15 for lines above 170 cm⁻¹, and mostly by up to 0.4 for those from 90 to 150, and none under 90 was compared. For a line near 90 cm⁻¹ that pressure softens fast, they were −5.9 and −4.4.", "The k-points can move a metal's low modes far: in our tests a denser mesh raised one by half in one metal, and made a large imaginary one real in another.", "The values leave out spin–orbit coupling."], "caution": "Some of these results are doubtful; see the notes after them.", "values": {"highest_mode_slope_cm-1_per_GPa": 1.7, "highest_mode_gruneisen_parameter": 2.16, "least_gruneisen_parameter_of_modes_from_50_cm-1": 0.9, "modes": [{"frequency_cm-1": 105, "symmetry": "A2u", "allowed_in": "neither Raman nor infrared", "gruneisen_parameter": 3.1, "slope_cm-1_per_GPa": 1.1, "kinetic_energy_and_motion": "W 100%"}, {"frequency_cm-1": 118, "symmetry": "Eu", "allowed_in": "neither Raman nor infrared", "gruneisen_parameter": 3.0, "slope_cm-1_per_GPa": 1.1, "kinetic_energy_and_motion": "W 100%"}, {"frequency_cm-1": 121, "symmetry": "T1u", "allowed_in": "infrared", "gruneisen_parameter": 2.9, "slope_cm-1_per_GPa": 1.1, "kinetic_energy_and_motion": "W 88%"}, {"frequency_cm-1": 154, "symmetry": "T2u", "allowed_in": "neither Raman nor infrared", "gruneisen_parameter": 0.9, "slope_cm-1_per_GPa": 0.5, "kinetic_energy_and_motion": "W 100%"}, {"frequency_cm-1": 160, "symmetry": "T1u", "allowed_in": "infrared", "gruneisen_parameter": 1.6, "slope_cm-1_per_GPa": 0.8, "kinetic_energy_and_motion": "W 97%"}, {"frequency_cm-1": 177, "symmetry": "T1u", "allowed_in": "infrared", "gruneisen_parameter": 2.17, "slope_cm-1_per_GPa": 1.2, "kinetic_energy_and_motion": "W 80%, Mo 20%"}, {"frequency_cm-1": 218, "symmetry": "T2u", "allowed_in": "neither Raman nor infrared", "gruneisen_parameter": 2.27, "slope_cm-1_per_GPa": 1.6, "kinetic_energy_and_motion": "W 100%"}, {"frequency_cm-1": 244, "symmetry": "T1u", "allowed_in": "infrared", "gruneisen_parameter": 2.16, "slope_cm-1_per_GPa": 1.7, "kinetic_energy_and_motion": "Mo 59%, W 41%"}], "bulk_modulus_GPa": 315}, "structure": {"cell": {"a": 6.336}, "sites": [["W", "6b", 0, 0.5, 0.5], ["W", "8c", 0.25, 0.25, 0.25], ["Mo", "2a", 0, 0, 0]], "relaxed_in": "r²SCAN", "starting_structure": "an ordered model of a disordered alloy, made by putting other elements into a structure from the Materials Project or the Crystallography Open Database and relaxing it with the learned potential PET-OMat"}, "ground_state": {"method": "r²SCAN", "program": "dft", "energy_above_hull_meV_per_atom": 8, "magnetic_order": "none"}, "notes_on_the_results": {"notes": ["In frozen waves, with the same functional and other k-points, the mode nearest to the one at 105 cm⁻¹ lies at 119, so that frequency is doubtful.", "If it's really a metal, free electrons largely hide the infrared lines.", "A separate calculation of its harmonic spectrum, by frozen waves, found no imaginary mode at its own wavevectors.", "The remaining notes are on the crystal's structure and ground state.", "The crystal lies 8 meV per atom above another structure of this formula, one from Alexandria in space group R-3m."]}, "run_times": {"this_property": ["r²SCAN relaxation in a fixed cell, 3 runs (8 atoms, 9×9×9 k-mesh, 1 step): 12 s each on 4 vCPUs (Intel Xeon), summing to 36 s.", "r²SCAN DFPT Γ-point phonons with their ground state, 3 runs (8 atoms, 9×9×9 k-mesh): 3.0 to 4.3 min each on 16 vCPUs (AMD EPYC), summing to 10 min.", "Together these used 2.8 vCPU-hours."]}}